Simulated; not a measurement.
{"formula": "LiBH4", "space_group": "Pnma", "property": "Seebeck coefficient against doping and temperature", "of": {"carriers": "holes"}, "method": {"name": "Boltzmann equation at a constant relaxation time, on HSE06's bands with spin–orbit coupling, as our own script fitted them to its levels and r²SCAN's", "program": "The DFT code and BoltzTraP2 26.3.1", "known_error": "In our only tests with gaps over 1 eV in r²SCAN, on three oxides and TiCoSb, whose gaps reach 2.2 eV, it fell short of all 14 measured coefficients, typically by a third."}, "notes": ["BoltzTraP2 interpolated the bands from 261 k-points that symmetry leaves distinct, and misses further points near the edges by about 2 meV.", "Each mass is that of one parabolic band with as many holes and the same conductivity or Seebeck coefficient.", "The values without an axis are for grains of all orientations side by side.", "While one sign of carrier conducts, the coefficient depends on how the relaxation time changes with energy, and not on its length. The second set of values has scattering in proportion to the density of states, which in doped crystals missed measurements by more, nearly always falling short, and sometimes had the wrong sign.", "Doping only moves the Fermi level in the static crystal's bands, which is crude at 10²¹ per cm³. Phonon drag and polarons are left out, and whether the crystal can be so doped or so heated isn't calculated.", "The remaining notes are on the crystal's structure and ground state.", "The gap in r²SCAN is typically 20 to 30% too narrow, by our tests."], "caution": "Some of these results are doubtful; see the notes after them.", "structure": {"cell": {"a": 7.189, "b": 4.369, "c": 6.548}, "sites": [["Li", "4c", 0.1563, 0.25, 0.1138], ["B", "4c", 0.3105, 0.25, 0.4257], ["H", "4c", 0.4038, 0.25, 0.2695], ["H", "4c", 0.4105, 0.25, 0.5757], ["H", "8d", 0.2099, 0.0258, 0.4243]], "relaxed_in": "r²SCAN", "starting_structure": "a calculated one from the Materials Project"}, "values": {"net_doping_per_cm3": [1e+18, 1e+19, 1e+20, 1e+21], "seebeck_coefficient_microvolt_per_K": {"300 K": [659, 462, 278, 156], "600 K": [816, 618, 422, 239], "900 K": [871, 673, 475, 281]}, "seebeck_coefficient_with_scattering_by_density_of_states_microvolt_per_K": {"300 K": [552, 354, 164, 29], "600 K": [689, 491, 296, 130], "900 K": [777, 579, 383, 202]}, "seebeck_coefficient_by_axis_microvolt_per_K": {"a": {"300 K": [703, 506, 322, 178], "600 K": [831, 633, 436, 245], "900 K": [876, 678, 480, 283]}, "b": {"300 K": [641, 445, 261, 155], "600 K": [817, 619, 424, 246], "900 K": [875, 677, 479, 285]}, "c": {"300 K": [668, 471, 284, 143], "600 K": [801, 603, 406, 221], "900 K": [858, 660, 462, 269]}}, "conductivity_over_relaxation_time_1e18_per_ohm_m_s": {"300 K": [0.011, 0.11, 1.1, 8.6], "600 K": [0.0082, 0.082, 0.81, 7.6], "900 K": [0.0071, 0.071, 0.7, 6.8]}, "conductivity_over_relaxation_time_by_axis_1e18_per_ohm_m_s": {"a": {"300 K": [0.0055, 0.055, 0.55, 5.7], "600 K": [0.0051, 0.051, 0.51, 5.0], "900 K": [0.0046, 0.046, 0.46, 4.5]}, "b": {"300 K": [0.019, 0.19, 1.8, 12], "600 K": [0.013, 0.13, 1.3, 12], "900 K": [0.011, 0.11, 1.1, 11]}, "c": {"300 K": [0.0096, 0.096, 0.94, 7.9], "600 K": [0.0068, 0.067, 0.67, 6.1], "900 K": [0.0054, 0.054, 0.54, 5.1]}}, "fermi_level_below_the_valence_band_top_eV": {"300 K": [-0.13, -0.07, 0.0, 0.08], "600 K": [-0.34, -0.22, -0.1, 0.03], "900 K": [-0.57, -0.4, -0.22, -0.03]}, "conductivity_mass_in_electron_masses": {"300 K": [2.5, 2.5, 2.6, 3.3], "600 K": [3.4, 3.4, 3.5, 3.7], "900 K": [4.0, 4.0, 4.0, 4.1]}, "seebeck_mass_in_electron_masses": {"300 K": [3.6, 3.6, 4.0, 6.5], "600 K": [6.1, 6.1, 6.2, 6.7], "900 K": [6.2, 6.2, 6.2, 6.3]}, "highest_power_factor_over_relaxation_time_1e10_W_per_m_K2_s": {"300 K": 21, "600 K": 44, "900 K": 54}, "doping_at_that_power_factor_per_cm3": {"300 K": 1e+21, "600 K": 1e+21, "900 K": 1e+21}, "seebeck_coefficient_at_that_power_factor_microvolt_per_K": {"300 K": 156, "600 K": 239, "900 K": 281}, "gap_of_these_bands_eV": 8.42}, "ground_state": {"method": "r²SCAN", "program": "dft", "energy_above_hull_meV_per_atom": 0, "magnetic_order": "none"}, "notes_on_the_results": {"notes": ["The bands are r²SCAN's, corrected by a fit to HSE06's own levels at 60 k-points. Near the edges the fit misses a point that is left out of it by about 3 meV, on average.", "The bands have a gap of 8.42 eV, against a gap of 7.61 eV in r²SCAN with spin–orbit coupling.", "Within 0.3 eV of their top, the valence bands have maxima at Γ (one valley), at a point near k = (0, 0.3, 0.5) (2 valleys, 0.10 eV lower), at the zone-boundary point k = (0.5, 0, 0) (one valley, 0.12 eV lower), at a point near k = (0, 0.12, 0) (2 valleys, 0.17 eV lower) and further off at other points. Here k is in the reciprocal axes of the conventional cell. Valleys with a barrier of under 15 meV between them count as one.", "The highest power factor is sought among the dopings of 10¹⁷ to 10²¹ per cm³ that give the coefficient the carriers' own sign, and leave the Fermi level within 0.5 eV of the gap. At 300, 600 and 900 K it is still rising at one of those limits."]}, "run_times": {"this_property": ["r²SCAN+SOC single point with band energies, 6 runs (24 atoms, 48 k-points): from 4 s (bands at 12 k-points) to 33 s (bands at 182 k-points) on 16 vCPUs, summing to 79 s.", "Gaussian-process model of a hybrid's correction to the bands, 3 runs: 1 to 3 s each on 4 vCPUs (AMD EPYC), summing to 6 s.", "HSE06+SOC single point with band energies, 2 runs (24 atoms, 45 k-points, light settings): 59 s (bands at 20 k-points) and 85 s (bands at 28 k-points) on 16 vCPUs.", "BoltzTraP2, band interpolation and Boltzmann transport (24 atoms, 16 bands, 261 irreducible k-points): 8 s on 4 vCPUs (AMD EPYC).", "BoltzTraP2, band interpolation and search for valleys (24 atoms, 16 bands, 261 irreducible k-points): 4 s on 4 vCPUs (AMD EPYC).", "Together these used 61 vCPU-minutes."]}}